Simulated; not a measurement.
{"formula": "Ba3In2PaO9", "space_group": "P-3m1", "property": "relaxed structure and formation energy", "method": {"name": "r²SCAN", "program": "dft", "known_error": "On compounds of Pa to Cm in our tests, with or without rVV10, it missed over 50 measured formation enthalpies by 0.07 to 0.08 eV per atom and 147 volumes by 2.2% on average. Its competing phases and elements may have used any of our builds. Put on one zero, their energies agreed within 0.13 meV per atom in nine of ten, but about one magnetic run in fifty ended in another state."}, "notes": ["A learned potential took the relaxation's first steps, and DFT finished it. No distortion of lower symmetry was looked for, except any that an order of spins or orbitals brings, so the crystal may be unstable against one.", "The values with spin–orbit coupling rest on a further run, with no atom moved and the spins started along c. All the others leave it out. With Pa to Cm we haven't tested the coupling's effect on the formation energy against measurement, and it can differ much between functionals and between programs.", "The hull is built from a list of measured and predicted phases of these elements, in the same method. Most of those were relaxed by a learned potential and then loosely by DFT, which in a few left the potential's cell as it was.", "In our tests the cohesive energies of Th to Cm missed by up to 1 eV per atom.", "The states at the Fermi level are averaged over about 0.1 eV.", "A label such as Ba1 counts that element's sites, in the structure's order.", "Our list of phases has no other structure of this formula, so none was compared.", "Few compounds of Pa have been made, so a missing competing phase is likelier than usual.", "Protactinium has no stable isotope, so this crystal is radioactive.", "Without a U, r²SCAN can turn an insulating oxide or halide with moments into a metal.", "r²SCAN can give a metal moments that are too large, or that the real one lacks, and can choose the wrong order."], "caution": "Some of these results are doubtful; see the notes after them.", "structure": {"cell": {"a": 6.032, "c": 7.481}, "sites": [["Ba", "1a", 0, 0, 0], ["Ba", "2d", "1/3", "2/3", 0.3069], ["In", "2d", "1/3", "2/3", 0.8351], ["Pa", "1b", 0, 0, 0.5], ["O", "3e", 0.5, 0, 0], ["O", "6i", 0.166, 0.834, 0.6685]], "relaxed_in": "r²SCAN", "before_relaxation": {"source": "a calculated one from the Alexandria database", "space_group": "P-3m1", "cell": {"a": 6.112, "c": 7.562}, "sites": [["Ba", "1a", 0, 0, 0], ["Ba", "2d", "1/3", "2/3", 0.3059], ["In", "2d", "1/3", "2/3", 0.8335], ["Pa", "1b", 0, 0, 0.5], ["O", "3e", 0.5, 0, 0], ["O", "6i", 0.1648, 0.8352, 0.6678]]}}, "values": {"formation_energy_eV_per_atom": -2.764, "energy_above_hull_meV_per_atom": 44, "cohesive_energy_eV_per_atom": 5.62, "band_gap_eV": 0.0, "states_at_fermi_level_per_eV_per_atom": 0.33, "unenhanced_sommerfeld_coefficient_mJ_per_K2_per_mol_of_atoms": 0.79, "density_g_per_cm3": 7.16, "volume_Å3_per_atom": 15.71, "magnetic_order": "ferromagnetic", "kind_of_order_is_decided_in_this_method": false, "net_moment_μB_per_formula_unit": 0.99, "formation_energy_with_spin_orbit_eV_per_atom": -2.777, "band_gap_with_spin_orbit_eV": 0.0, "states_at_fermi_level_with_spin_orbit_per_eV_per_atom": 0.5, "dimensions_of_bonding": 3, "is_polar": false, "nearest_neighbours_Å": {"In–O": 2.13, "Pa–O": 2.14, "Ba–O": 2.88}, "neighbours": {"Ba1": "12 O (6 at 3.02 and 6 at 3.03 Å) [BaO₁₂ cuboctahedron]", "Ba2": "12 O (3 at 2.88, 6 at 3.02 and 3 at 3.22 Å) [BaO₁₂ cuboctahedron]", "In": "6 O (3 at 2.13 and 3 at 2.15 Å) [InO₆ octahedron]", "Pa": "6 O at 2.14 Å [PaO₆ octahedron]", "O1": "2 In at 2.13 Å (180° apart) and 4 Ba (2 at 2.88 and 2 at 3.02 Å)", "O2": "1 Pa at 2.14 Å, 1 In at 2.15 Å and 4 Ba (2 at 3.02, 1 at 3.03 and 1 at 3.22 Å)"}, "shortest_distances_of_other_pairs_Å": {"Ba–In": 3.53, "Ba–Pa": 3.74}, "lowest_mixture_of_other_formulas": [{"formula": "Ba2InPaO6", "space_group": "Fm-3m", "share_of_atoms": 0.667, "formation_energy_eV_per_atom": -3.138, "structure_is_from": "Alexandria"}, {"formula": "BaIn2O4", "space_group": "P2_1/m", "share_of_atoms": 0.233, "formation_energy_eV_per_atom": -2.17, "structure_is_from": "OQMD"}, {"formula": "BaO2", "space_group": "I4/mmm", "share_of_atoms": 0.1, "formation_energy_eV_per_atom": -2.087, "structure_is_from": "the Materials Project"}], "energy_above_that_mixture_meV_per_atom": 44}, "notes_on_the_results": {"notes": ["Through its 12 O, Ba1 shares faces with 6 Ba, 6 In and 2 Pa, and corners with 12 Ba. Through its 12 O, Ba2 shares faces with 6 Ba, 5 In and 3 Pa, and corners with 12 Ba. Through its 6 O, In shares faces with 8 Ba, and corners with 3 In (In–O–In 180°) and 3 Pa. Through its 6 O, Pa shares faces with 8 Ba, and corners with 6 In.", "The formation energy is relative to bcc Ba, tetragonal In, tetragonal Pa and O₂ molecules.", "The magnetic order is undecided, since the lowest states are too close to rank with confidence.", "Its Fermi level lies about 0.3 eV below a gap of about 3.3 eV, with 1 hole between them for every 15 atoms.", "Spin–orbit coupling takes its largest spin moment from 0.18 to 0.08 μB."]}, "run_times": {"relaxation_and_ground_state": ["The learned potential PET-MAD, first guess at the structure, which DFT may not use (15 atoms): 17 s on 4 vCPUs (AMD EPYC).", "r²SCAN single point, 4 runs (15 atoms): from 16 s (100 k-points, light settings) to 35 s (144 k-points, spin-polarised, light settings) on 4 vCPUs (Intel Xeon), summing to 99 s.", "r²SCAN single point, 9 runs: from 8 s (15 atoms, 100 k-points, spin-polarised, light settings) to 66 s (30 atoms, 72 k-points, spin-polarised, light settings) on 16 vCPUs, summing to 4.2 min.", "r²SCAN relaxation, 3 runs (15 atoms, 5 steps): from 9 s (144 k-points) to 30 s (486 k-points) on 16 vCPUs, summing to 49 s.", "r²SCAN single point with band energies, 2 runs (15 atoms, 486 k-points, spin-polarised): 38 s (bands at 45 k-points) and 53 s (bands at 117 k-points) on 16 vCPUs (Intel Xeon).", "r²SCAN single point with density of states (15 atoms, 100 k-points, 800-point k-mesh for the density of states, spin-polarised): 21 s on 16 vCPUs (Intel Xeon).", "r²SCAN+SOC single point with density of states (15 atoms, 100 k-points, 800-point k-mesh for the density of states): 71 s on 16 vCPUs (Intel Xeon).", "Together these used 2.3 vCPU-hours."]}}